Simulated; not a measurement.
{"material": "amorphous SiO₂/largely crystalline HfO₂ with an oxide layer of 75% Na and 25% Sn", "family": "dipole layers between amorphous silica and largely crystalline hafnia", "design": {"dopant": "Sn", "codopant": "Na", "share": 75}, "added_cations_1e14_per_cm2": {"Na": 5.44, "Sn": 1.81}, "method": "Learned potentials made this structure. NEP89 quenched the two films, and PET-MAD relaxed them, and then, with every mass set to 25 u, melted the middle of the stack at 5000 K, held it at 3200 K for 4.5 ps, cooled it to 1400 K in 9 ps and then to 100 K, and relaxed it. r²SCAN at 500 eV (PAW, Γ point, dipole correction) then relaxed it for up to 12 steps, towards 0.12 eV/Å. Atoms tagged 0 stayed where the potentials put them, and those tagged 2 moved as one body. The undoped stacks' and crystalline oxides' values were calculated beforehand in the DFT code, with the same PAW files. A threshold shift is the vacuum step of a blank, which is the same stack with a layer of HfO₂, less this stack's.", "check_against_measurements": "This method missed its check: for six elements, differences between mean shifts were 0.32 V off, where 0.25 was allowed and predicting no change gives 0.44. That supports a large change's direction, and not its size. The other quantities are unchecked. No measured shift was compared for Na. No measured shift was compared for Sn.", "limits": "There is no silicon channel, gate metal or fixed charge, and the layer was put at the interface by hand. The potentials have no explicit long-range electrostatics. PET-MAD's energies favour large dipoles more than r²SCAN's do, so it probably exaggerates differences between layers. The slab's free faces can set its gap. The melt's height is fixed by an assumed volume for each oxide, which the added thickness mostly repeats.", "note": "This is one small glass. Its step scatters from glass to glass by 0.6 to 1.2 V, depending on the layer, so only the mean of many is a prediction. A state's shares are as the DFT code divides it among the atoms, and another division would give other shares.", "zero_of_the_shifts": "The blank only adds HfO₂ to HfO₂, which should shift nothing, yet its vacuum step lies 0.26 ± 0.05 V from that of the stack with no layer, for an unknown cause. So the zero of these shifts is unsure by about that much, and those from the blank were mostly more negative than the measured ones.", "threshold_shift_of_all_cells_V": {"mean": -1.238, "standard_error": 0.077, "cells": 121, "mean_from_the_stack_with_no_layer": -0.966}, "r2SCAN": {"vacuum_step_hafnia_less_silica_eV": 0.67, "slab_gap_eV": 2.863, "highest_filled_state_shares": {"Si": 0.0, "O": 0.96, "Hf": 0.04, "Na": 0.0, "Sn": 0.0}, "lowest_empty_state_shares": {"Si": 0.08, "O": 0.57, "Hf": 0.03, "Na": 0.03, "Sn": 0.29}, "threshold_shift_V": -2.178, "largest_force_left_eV_per_angstrom": 0.074, "dopants": {"Na": {"effective_coordination_number": 4.04, "oxygen_bond_angstrom": 2.417, "share_of_its_oxygens_on_Si": 0.5, "share_of_its_oxygens_on_Hf": 0.58}, "Sn": {"effective_coordination_number": 4.8, "oxygen_bond_angstrom": 2.001, "share_of_its_oxygens_on_Si": 0.7, "share_of_its_oxygens_on_Hf": 0.4}}, "Si_O_Si_bridges": 42, "oxygens_on_one_Si": 12, "O_O_bonds": 0}, "structure_from_the_learned_potentials": {"cell_angstrom": [10.5, 10.5, 29.0], "elements": "Si O O O O O O Si O Si O O Si O Si Si O O O O O O O Si O Si Si Si O Si O O Si O Si O O O Si Si O O O O O O Si Si O O O O O O Si Si O O O O O Si Si O O O O Si O Si O Si O Hf Hf O Hf Hf Hf O O Hf Hf O O Hf Hf O Hf O O O O O O O Hf O Hf Hf O O O Hf O O O O O O Hf O O Hf O O O Hf O O O Hf O O O Hf O Hf O O O O O O O Hf Hf O Hf Hf O O O O Na Sn O Na O O O O Na O Sn Na O Na Na", "tags": "000101010101000101100110101010011100000101101001111000110010110010111110122221212221221211212122211112212211221111111222222112211121212112212111111111111111111", "positions_angstrom": [[4.192, 7.309, 6.524], [10.113, 2.678, 7.2], [5.676, 0.878, 5.402], [4.172, 3.47, 17.515], [7.445, 2.252, 6.908], [4.892, 4.434, 12.18], [2.158, 2.069, 6.678], [5.514, 9.92, 11.152], [2.629, 6.923, 6.296], [0.783, 0.405, 13.699], [1.363, 6.406, 8.625], [3.884, 3.291, 10.144], [7.486, 5.762, 8.858], [6.693, 7.176, 8.745], [5.198, 10.013, 6.221], [7.991, 0.367, 9.971], [8.448, 8.192, 6.658], [7.841, 5.104, 10.313], [0.344, 7.527, 13.088], [10.499, 6.681, 6.257], [5.989, 3.708, 5.534], [4.209, 0.029, 11.895], [2.56, 5.462, 10.876], [3.377, 1.341, 7.474], [1.574, 7.893, 10.792], [1.363, 6.176, 6.997], [7.47, 0.444, 12.824], [5.959, 2.256, 6.284], [2.797, 8.624, 13.059], [1.162, 3.162, 7.36], [6.44, 9.789, 7.242], [1.225, 4.23, 12.92], [1.372, 6.378, 10.22], [8.516, 0.468, 11.489], [8.837, 1.728, 7.505], [5.156, 6.067, 6.165], [8.263, 9.516, 9.06], [6.666, 4.734, 7.904], [5.213, 7.354, 9.362], [0.539, 2.954, 12.219], [4.788, 8.552, 5.618], [4.569, 9.821, 14.557], [4.912, 5.873, 10.0], [4.737, 2.256, 7.384], [6.31, 0.445, 10.09], [1.644, 3.34, 8.916], [6.424, 5.077, 6.31], [3.551, 10.057, 13.333], [9.701, 3.46, 11.406], [2.427, 0.628, 13.812], [8.147, 10.453, 14.168], [8.926, 6.031, 8.175], [8.643, 1.626, 9.112], [3.774, 10.405, 6.89], [5.102, 3.639, 16.241], [9.204, 5.017, 11.291], [4.245, 7.67, 8.122], [7.83, 5.786, 5.81], [5.111, 8.544, 10.419], [1.404, 4.589, 6.674], [1.386, 6.399, 15.404], [1.356, 8.47, 12.296], [8.938, 6.659, 6.664], [8.978, 0.225, 6.892], [0.268, 10.302, 15.087], [2.813, 1.052, 8.972], [10.42, 5.824, 10.592], [2.503, 2.409, 9.901], [1.649, 2.21, 11.238], [4.036, 4.79, 10.875], [6.603, 9.585, 12.305], [8.029, 9.513, 7.45], [6.118, 1.683, 18.831], [9.51, 1.538, 23.171], [4.262, 9.371, 22.07], [0.763, 7.932, 23.595], [6.011, 1.536, 23.172], [5.144, 0.413, 16.137], [9.51, 6.787, 23.17], [4.18, 3.891, 19.989], [2.512, 8.255, 21.778], [7.76, 9.374, 22.074], [2.511, 6.784, 23.167], [1.382, 3.632, 17.112], [0.758, 5.492, 23.537], [0.761, 4.121, 22.069], [9.303, 5.359, 19.512], [7.756, 5.494, 23.544], [2.253, 7.207, 19.5], [0.886, 9.133, 19.956], [7.762, 2.686, 23.597], [0.121, 1.83, 13.305], [6.011, 3.007, 21.782], [9.172, 1.84, 16.301], [7.762, 7.935, 23.598], [4.26, 7.932, 23.596], [7.759, 4.124, 22.072], [2.381, 5.654, 18.27], [0.694, 5.438, 17.008], [5.918, 3.636, 19.024], [7.892, 9.601, 19.93], [2.511, 3.004, 21.777], [4.259, 2.683, 23.596], [6.138, 10.281, 19.239], [7.756, 0.245, 23.546], [9.499, 0.285, 21.586], [4.297, 9.874, 20.018], [8.153, 7.006, 19.548], [0.763, 2.683, 23.595], [2.506, 0.28, 21.585], [8.914, 10.321, 16.233], [3.798, 0.263, 17.462], [5.958, 5.575, 18.376], [2.57, 10.318, 19.157], [4.092, 7.115, 20.111], [9.977, 4.721, 15.311], [7.627, 3.725, 14.264], [0.761, 9.371, 22.069], [9.51, 8.259, 21.782], [6.006, 0.284, 21.586], [0.758, 0.242, 23.539], [4.261, 4.122, 22.069], [2.508, 5.53, 21.584], [1.866, 1.657, 18.967], [5.067, 2.242, 15.264], [6.011, 6.784, 23.171], [6.005, 5.533, 21.584], [5.98, 6.97, 19.678], [8.895, 8.381, 16.948], [0.631, 4.202, 19.896], [4.261, 0.241, 23.542], [8.992, 5.708, 12.719], [6.012, 8.257, 21.782], [2.495, 8.553, 18.114], [9.498, 5.534, 21.585], [8.49, 3.587, 16.037], [9.481, 8.651, 18.872], [9.51, 3.008, 21.782], [2.511, 1.535, 23.169], [2.409, 3.608, 18.862], [4.26, 5.49, 23.54], [9.22, 4.776, 17.612], [6.609, 3.583, 16.908], [0.147, 6.815, 18.724], [9.93, 1.588, 19.691], [0.292, 5.704, 13.858], [5.938, 8.456, 18.392], [8.665, 8.231, 12.972], [6.895, 10.465, 16.852], [0.633, 9.924, 12.373], [4.999, 4.69, 15.024], [6.46, 1.712, 12.716], [6.094, 2.81, 9.509], [9.902, 10.44, 18.01], [5.844, 3.44, 13.615], [7.036, 7.078, 16.915], [7.747, 4.077, 19.95], [0.975, 1.505, 16.737], [2.451, 8.312, 15.872]]}, "structure_after_r2SCAN": {"cell_angstrom": [10.5, 10.5, 29.0], "elements": "Si O O O O O O Si O Si O O Si O Si Si O O O O O O O Si O Si Si Si O Si O O Si O Si O O O Si Si O O O O O O Si Si O O O O O O Si Si O O O O O Si Si O O O O Si O Si O Si O Hf Hf O Hf Hf Hf O O Hf Hf O O Hf Hf O Hf O O O O O O O Hf O Hf Hf O O O Hf O O O O O O Hf O O Hf O O O Hf O O O Hf O O O Hf O Hf O O O O O O O Hf Hf O Hf Hf O O O O Na Sn O Na O O O O Na O Sn Na O Na Na", "tags": "000101010101000101100110101010011100000101101001111000110010110010111110122221212221221211212122211112212211221111111222222112211121212112212111111111111111111", "positions_angstrom": [[4.192, 7.309, 6.524], [10.113, 2.678, 7.2], [5.676, 0.878, 5.402], [3.975, 3.319, 17.4], [7.445, 2.252, 6.908], [4.952, 4.398, 12.098], [2.158, 2.069, 6.678], [5.477, 9.938, 11.134], [2.629, 6.923, 6.296], [0.702, 0.36, 13.682], [1.363, 6.406, 8.625], [3.855, 3.28, 10.158], [7.486, 5.762, 8.858], [6.693, 7.176, 8.745], [5.198, 10.013, 6.221], [7.97, 0.365, 9.952], [8.448, 8.192, 6.658], [7.836, 5.104, 10.315], [0.439, 7.426, 13.081], [10.499, 6.681, 6.257], [5.989, 3.708, 5.534], [4.183, 0.082, 11.868], [2.546, 5.46, 10.884], [3.377, 1.341, 7.474], [1.582, 7.891, 10.783], [1.363, 6.176, 6.997], [7.447, 0.434, 12.786], [5.959, 2.256, 6.284], [2.823, 8.669, 13.041], [1.162, 3.162, 7.36], [6.44, 9.789, 7.242], [1.202, 4.162, 12.895], [1.364, 6.38, 10.224], [8.497, 0.464, 11.462], [8.837, 1.728, 7.505], [5.156, 6.067, 6.165], [8.263, 9.516, 9.06], [6.666, 4.734, 7.904], [5.213, 7.354, 9.362], [0.489, 2.9, 12.197], [4.788, 8.552, 5.618], [4.558, 9.996, 14.547], [4.892, 5.879, 9.988], [4.737, 2.256, 7.384], [6.292, 0.45, 10.068], [1.644, 3.34, 8.916], [6.424, 5.077, 6.31], [3.53, 10.13, 13.333], [9.663, 3.448, 11.383], [2.333, 0.647, 13.747], [8.132, 10.411, 14.105], [8.926, 6.031, 8.175], [8.643, 1.626, 9.112], [3.774, 10.405, 6.89], [4.933, 3.62, 16.174], [9.205, 5.017, 11.292], [4.245, 7.67, 8.122], [7.83, 5.786, 5.81], [5.086, 8.556, 10.401], [1.404, 4.589, 6.674], [1.324, 6.311, 15.439], [1.38, 8.444, 12.304], [8.938, 6.659, 6.664], [8.978, 0.225, 6.892], [0.182, 10.256, 15.066], [2.813, 1.052, 8.972], [10.413, 5.809, 10.567], [2.488, 2.393, 9.903], [1.592, 2.165, 11.206], [4.016, 4.788, 10.85], [6.566, 9.593, 12.275], [8.029, 9.513, 7.45], [5.718, 1.412, 18.44], [9.308, 1.352, 23.101], [4.061, 9.186, 22.0], [0.562, 7.746, 23.524], [5.809, 1.35, 23.102], [5.023, 0.5, 16.264], [9.308, 6.602, 23.1], [4.021, 3.637, 19.908], [2.31, 8.069, 21.708], [7.558, 9.188, 22.003], [2.31, 6.598, 23.097], [1.207, 3.498, 17.08], [0.556, 5.306, 23.467], [0.56, 3.935, 21.998], [9.104, 5.189, 19.453], [7.554, 5.308, 23.473], [2.065, 7.021, 19.525], [0.676, 8.97, 19.888], [7.56, 2.5, 23.527], [0.02, 1.773, 13.255], [5.81, 2.821, 21.712], [8.962, 1.731, 16.258], [7.561, 7.75, 23.528], [4.059, 7.747, 23.526], [7.558, 3.938, 22.001], [2.213, 5.472, 18.296], [0.565, 5.322, 17.004], [5.738, 3.414, 18.92], [7.708, 9.444, 19.861], [2.31, 2.818, 21.706], [4.057, 2.497, 23.526], [5.934, 10.073, 19.2], [7.555, 0.059, 23.476], [9.298, 0.099, 21.516], [4.086, 9.72, 19.941], [7.949, 6.826, 19.482], [0.562, 2.497, 23.525], [2.305, 0.094, 21.515], [8.769, 10.188, 16.199], [3.498, 0.022, 17.313], [5.705, 5.358, 18.332], [2.373, 10.132, 19.055], [3.917, 6.946, 20.11], [9.919, 4.592, 15.254], [7.544, 3.806, 14.2], [0.56, 9.185, 21.999], [9.308, 8.073, 21.712], [5.805, 0.098, 21.516], [0.556, 0.056, 23.468], [4.059, 3.936, 21.999], [2.306, 5.344, 21.514], [1.669, 1.482, 18.897], [4.919, 2.245, 15.146], [5.81, 6.599, 23.1], [5.804, 5.347, 21.514], [5.783, 6.751, 19.649], [8.783, 8.228, 16.884], [0.421, 4.009, 19.825], [4.06, 0.056, 23.471], [9.003, 5.72, 12.712], [5.81, 8.072, 21.712], [2.307, 8.318, 18.107], [9.297, 5.348, 21.515], [8.379, 3.508, 15.98], [9.306, 8.498, 18.828], [9.309, 2.823, 21.712], [2.31, 1.349, 23.099], [2.215, 3.426, 18.836], [4.059, 5.305, 23.47], [9.053, 4.673, 17.53], [6.455, 3.474, 16.817], [-0.037, 6.634, 18.714], [9.789, 1.455, 19.642], [0.291, 5.626, 13.871], [5.751, 8.279, 18.389], [8.709, 8.208, 13.003], [6.751, 10.226, 16.724], [0.56, 9.845, 12.379], [4.874, 4.709, 14.988], [6.491, 1.758, 12.631], [6.28, 2.849, 10.404], [9.701, 10.314, 17.988], [5.767, 3.426, 13.629], [6.871, 6.984, 16.866], [7.552, 3.847, 19.848], [0.787, 1.386, 16.703], [2.488, 8.236, 15.905]]}, "run_times": ["melt and quench of 2 cells with the learned potential PET-MAD, 64 runs (159 atoms): 3,221 to 5,228 s each on 4 vCPUs (AMD EPYC, Intel Xeon).", "r²SCAN relaxation, 124 runs (159 atoms): 97 to 925 s each on 16 vCPUs (AMD EPYC, Intel Xeon).", "HSE06 single point, 4 runs (159 atoms): 355 to 766 s each on 16 vCPUs (AMD EPYC, Intel Xeon)."]}